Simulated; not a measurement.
{"formula": "Ca6Bi2NS", "space_group": "Fm-3m", "property": "plasma frequency and Fermi velocity", "method": {"name": "r²SCAN+rVV10", "program": "The DFT code and BoltzTraP2 26.3.1", "known_error": "In our tests on 28 metals, its plasma frequencies missed the measured ones by 13% in the median and were mostly too high, most of all in the magnets Fe and FeSn, at 1.7 and 2.6 times the measured."}, "notes": ["BoltzTraP2 interpolated the bands from 35 irreducible k-points. The sums over the Fermi surface are at 300 K, without spin–orbit coupling. The plasma frequency is Drude's, unscreened. All electrons are taken to have one mean free path λ, which isn't calculated. Correlations that make electrons heavier are left out."], "structure": {"cell": {"a": 10.156}, "sites": [["Ca", "24e", 0.2344, 0, 0], ["Bi", "8c", 0.25, 0.25, 0.25], ["N", "4a", 0, 0, 0], ["S", "4b", 0.5, 0.5, 0.5]], "relaxed_in": "r²SCAN+rVV10", "starting_structure": "a calculated one from the Alexandria database"}, "values": {"plasma_frequency_eV": 2.68, "rms_fermi_velocity_1e5_m_per_s": 4.63, "resistivity_times_mean_free_path_1e-16_ohm_m2": 32.8}, "ground_state": {"method": "r²SCAN+rVV10", "program": "dft", "energy_above_hull_meV_per_atom": 88, "magnetic_order": "none"}, "notes_on_the_results": {"notes": ["On their own k-mesh, these sums have 0.34 states per eV and atom at the Fermi level."]}, "run_times": {"this_property": ["r²SCAN+rVV10 single point with band energies, 2 runs (10 atoms, 6×6×6 k-mesh): 14 s (bands at 20 k-points) and 18 s (bands at 35 k-points) on 4 vCPUs (AMD EPYC).", "r²SCAN+rVV10 single point with band energies (10 atoms, 6×6×6 k-mesh, bands at 320 k-points): 13 s on 16 vCPUs (AMD EPYC).", "BoltzTraP2, band interpolation and Boltzmann transport, 2 runs (10 atoms, 6 bands): 4 s (20 irreducible k-points) and 4 s (35 irreducible k-points) on 4 vCPUs (AMD EPYC).", "Together these used 6.1 vCPU-minutes."]}}